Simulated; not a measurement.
{"formula": "Li2VF4", "space_group": "Imma", "property": "magnetic ground state among collinear orders", "method": {"name": "r²SCAN+U (U = 1 eV on V)", "program": "dft", "known_error": "On oxides and halides with a U in our tests, it told rightly whether a magnet has a net moment or is an antiferromagnet in 158 of 184, missed measured ordered moments by 0.3 μB on average, and gave an order to 10 of 11 that really have none. Its competing phases and elements may have used any of our builds. Put on one zero, their energies agreed within 0.13 meV per atom in nine of ten, but about one magnetic run in fifty ended in another state."}, "notes": ["The moments are spins alone, and a site's is that within a sphere whose radius is about 0.4 of its atom's shortest bond.", "In our tests on five chlorides and bromides, the gap in r²SCAN with a U was up to 1.5 eV too narrow. We have tested no fluoride, whose gap may be several eV too narrow."], "caution": "Some of these results are doubtful; see the notes after them.", "values": {"magnetic_order": "antiferromagnetic", "kind_of_order_is_decided_in_this_method": true, "net_moment_μB_per_formula_unit": 0.0, "site_moments_μB": {"V": [2.23, -2.23]}, "list_of_orders": [{"order": "the ground state's order (spins opposed in all of the V–V pairs at 3.07 Å, all at 5.10 Å and none at 5.83 Å)", "energy_meV_per_magnetic_atom": -39}, {"order": "spins opposed in all of the V–V pairs at 3.07 Å, half at 5.10 Å and all at 5.83 Å", "energy_meV_per_magnetic_atom": -39}, {"order": "spins opposed in all of the V–V pairs at 3.07 Å, none at 5.10 Å and none at 5.83 Å", "energy_meV_per_magnetic_atom": -39}, {"order": "spins opposed in half of the V–V pairs at 3.07 Å, half at 5.10 Å and none at 5.83 Å", "energy_meV_per_magnetic_atom": -19.8}, {"order": "parallel spins", "energy_meV_per_magnetic_atom": 0}]}, "structure": {"cell": {"a": 5.884, "b": 5.942, "c": 8.478}, "sites": [["Li", "4c", 0.25, 0.25, 0.25], ["Li", "4e", 0, 0.25, 0.6325], ["V", "4a", 0, 0, 0], ["F", "8h", 0, 0.0152, 0.2422], ["F", "8i", 0.2474, 0.25, 0.0075]], "relaxed_in": "r²SCAN+U (U = 1 eV on V)", "starting_structure": "a calculated one from the Materials Project"}, "ground_state": {"method": "r²SCAN+U", "program": "dft", "energy_above_hull_meV_per_atom": 28}, "notes_on_the_results": {"notes": ["By their coarse meshes of k-points, the list's energies can be several meV off.", "Another structure of this formula, one from the Materials Project in space group P4_122, lies 6 meV per atom below the crystal.", "Spins are opposed in all of the V–V pairs at 2.97 Å. The spins form alternating (011) layers, 2.4 Å apart.", "This is the lowest state found from 11 collinear starts. The list's distances and energies, per V, are from rougher runs with fewer k-points, on the structure relaxed from parallel spins. With the two compared states relaxed and with the full k-points, this state lies 55 meV per V below parallel spins. The list leaves out further states, from −19.8 up."]}}